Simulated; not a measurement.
{"step": "SiH3CH2CHCH2* → SiH2CH2CHCH2* + H*", "face": "NiSi₂(111)", "about": "Part of a network of reactions for the thermal atomic layer deposition of NiSi2 on itself. The slab was cut from the crystal at rev-vdW-DF2's lattice (a = 5.437 Å), and is 10.9 Å thick, with its lowest 50% of atoms held and Si outermost. In rev-vdW-DF2 it had the lowest surface energy of 18 endings of 9 low-index faces that aren't polar, each in its smallest cell, at chemical potentials midway between those of the film's equilibria with its two neighbouring solids. In rev-vdW-DF2's tests of this slab with Cl, CO and an adatom, a finer k-mesh than the energies' moved an energy of adsorption by up to 0.02 eV (2.5%), a wider cell (where the site was the same) by 0.009 eV (1.1%), and more held layers by 0.01 eV (1.2%), where the percentages are of those energies' mean size.", "method": "Plane-wave PAW DFT in our DFT code. rev-vdW-DF2 made the structures and vibrations, from starts that learned potentials proposed, and r²SCAN+rVV10, optB88-vdW and RPBE are single points on those structures. optB88-vdW is close kin to rev-vdW-DF2, so their agreement shows little, and RPBE has no dispersion, so it binds large fragments too weakly. A star marks what is adsorbed. Each fragment is alone in its cell on a clean face, where a film that grows is crowded and rough. Energies are electronic, with no zero-point energy unless they say so. The slab is Ni36Si72, with its lowest 54 atoms held, in a cell of 1.15 nm² by 30 Å, with a dipole correction. Its k-mesh is 2×2 shifted for structures and 3×3 shifted for energies, which are extrapolated from a Gaussian smearing of 0.2 eV. Each energy had a search for lower electronic states. rev-vdW-DF2's also tested for a magnet, and the other methods have spin only where it found one. Wavenumbers are with the slab held still, so by the reduced mass the stretch of a bond to one of its atoms is too low, by up to about half where that atom is much the lighter. Reactants and products are each at their lowest found, and apart, from runs that aren't among those timed here. For a metal complex that any cycle doses, a whole silane, H2, O2, O3 and N2O, that is only among the forms in which it lands from the gas. Free molecules and solids were relaxed in rev-vdW-DF2 too, in cells and meshes of their own, and each method has one cutoff for them and the slab. Atoms count as bonded within 1.22 times the sum of their covalent radii plus 0.1 Å, and hollows of different stacking aren't told apart.", "search": "The learned potential PET-MAD began 18 scans and 40 guesses with the bonds half made, and refined the lowest, which it also tried at 24 other places. Another learned potential climbed from 32 copies of the lowest tops. DFT tried 1 of the lowest paths, and a lower one may exist. Moves between sites and conformers are taken to be faster than the step. One calculator jumped between all these structures, which is the likely cause of any warning on its trajectory's energy.", "known_errors": ["Against 15 barriers of small molecules on Ru, Rh, Ir and NiAl, derived from measurements (three are those of functionals that match molecular beams, one of them RPBE), the mean absolute error was 0.41 eV (46% of the mean size) in rev-vdW-DF2, 0.50 (55%) in r²SCAN+rVV10, 0.35 (39%) in optB88-vdW and 0.16 (18%) in RPBE. On average rev-vdW-DF2 put the 7 from the gas 0.56 eV (77%) too low, the 5 splittings on the surface 0.29 eV (31%) too low and the 3 recombinations 0.28 eV (22%) too high. In rev-vdW-DF2, 29 differences between them of over 0.2 eV (0.87 on average) were 58% off, and 86% had the right sign. So rev-vdW-DF2 missed our pass mark (0.2 eV and 25%, with differences under 50% off and 85% right in sign). RPBE met it. Trends between faces are barely tested. No measured case had a halogen, a precursor or a large ligand, or was on Mo or a silicide.", "A random 162 steps were searched again on PET-MAD alone, about three times as hard and from another seed. In rev-vdW-DF2 its top was over 0.1 eV lower (about 14% of a typical barrier) in 24, and that much higher in 11. Only 10 of the lower ones were converged saddles that lead to the products, and those were at most 0.5 eV lower.", "As a test of the program alone, VASP made r²SCAN+rVV10 single points on the same structures for 1099 steps of smaller fragments without spin. Its barriers differed from our DFT code's by a mean 0.004 eV (0.6% of their mean size), and by at most 0.03."], "outcome": "The top is a saddle that was converged on DFT's forces, with a negative curvature along its mode. DFT relaxations from its two sides gave the structures before and after it. Those could stop at 0.05 eV/Å, so either may be a shelf and no true minimum.", "top_above_the_reactants_eV": {"rev-vdW-DF2": 0.73, "r²SCAN+rVV10": 0.68, "optB88-vdW": 0.81, "RPBE": 1.0, "range": "0.32 eV, 40% of their mean size (0.13 eV without RPBE)"}, "top_above_the_free_molecule_eV": {"rev-vdW-DF2": -0.33, "r²SCAN+rVV10": -0.54, "optB88-vdW": -0.3, "RPBE": 0.76, "range": "1.30 eV, 269% of their mean size (0.24 eV without RPBE)", "signs": "differ, but only by RPBE's"}, "reaction_energy_eV": {"rev-vdW-DF2": -0.65, "r²SCAN+rVV10": -0.85, "optB88-vdW": -0.64, "RPBE": -0.43, "range": "0.42 eV, 65% of their mean size (0.21 eV without RPBE)", "signs": "agree"}, "rates": {"about": "By transition-state theory, at kT/h over the highest in free energy of the top and the two sides, with no tunnelling, diffusion or count of equivalent paths. Where two fragments meet, a constant is per site, and is to be multiplied by both coverages. The adsorbate's atoms vibrate harmonically on a rigid slab, with imaginary modes and those under 50 cm⁻¹ raised to that, which understates the entropy of what is loosely bound.", "°C": [200, 300, 400], "forward": {"rev-vdW-DF2_zero_point_change_to_the_top_eV": -0.08, "rev-vdW-DF2_prefactor_over_the_top_at_300_°C_per_s": "8.6e+11", "log10_rate_constant_per_s": {"rev-vdW-DF2": [5.0, 6.2, 7.1], "r²SCAN+rVV10": [5.5, 6.6, 7.4], "optB88-vdW": [4.1, 5.5, 6.4], "RPBE": [2.1, 3.8, 5.0], "range": [3.4, 2.8, 2.4], "range_without_RPBE": [1.4, 1.1, 1.0]}}, "backward": {"rev-vdW-DF2_zero_point_change_to_the_top_eV": -0.06, "rev-vdW-DF2_prefactor_over_the_top_at_300_°C_per_s": "1.0e+13", "log10_rate_constant_per_s": {"rev-vdW-DF2": [-1.2, 1.3, 3.1], "r²SCAN+rVV10": [-2.7, 0.0, 2.0], "optB88-vdW": [-1.9, 0.7, 2.6], "RPBE": [-1.7, 0.9, 2.8], "range": [1.5, 1.3, 1.1], "range_without_RPBE": [1.5, 1.3, 1.1]}}, "from_the_gas": {"about": "Of an ideal gas that is trapped at every collision, and then either leaves or takes this step, on 15 sites a nm².", "collisions_per_site_and_s_at_10_Pa": [9500.0, 8600.0, 8000.0], "log10_chance_per_collision": {"rev-vdW-DF2": [-2.6, -3.2, -3.6], "r²SCAN+rVV10": [-0.5, -1.4, -2.1], "optB88-vdW": [-2.9, -3.5, -3.8], "RPBE": [-14.2, -12.8, -11.8], "range": [13.7, 11.4, 9.7], "range_without_RPBE": [2.4, 2.1, 1.7]}}}, "in_rev-vdW-DF2": {"apart": {"SiH3CH2CHCH2*": "C to 1 Si (×2)", "SiH2CH2CHCH2*": "C to 1 Si (×2); Si to 1 Si", "H*": "H to 1 Si"}, "along_the_path": {"before": {"eV_against_the_top_on_the_structures_mesh": -0.64, "parting_Si9–H11_Å": 1.5, "bonded": "C to 1 Si (×2)"}, "top": {"eV_against_the_top_on_the_structures_mesh": 0.0, "parting_Si9–H11_Å": 1.82, "bonded": "C to 1 Si (×2); Si to 1 Si; H to 1 Si"}, "after": {"eV_against_the_top_on_the_structures_mesh": -0.73, "parting_Si9–H11_Å": 2.75, "bonded": "C to 1 Si (×2); Si to 1 Si; H to 1 Ni and 1 Si"}}, "at_the_top": {"bonds_to_the_slab_Å": {"C1–Si(s)": [1.96], "C4–Si(s)": [1.98], "Si9–Si(s)": [2.53], "H11–Si(s)": [1.63]}, "own_bonds_Å": {"C1–C4": 1.57, "C4–C6": 1.54, "C6–Si9": 1.89, "Si9–H10": 1.5, "Si9–H11": 1.82, "Si9–H12": 1.5}, "bader_charge_e": -1.37, "bader_charges_e": {"C1": -0.6, "C4": -0.53, "C6": -0.68, "Si9": 2.31}, "work_function_eV": {"clean": 4.74, "with_it": 4.19}, "largest_move_of_a_slab_atom_Å": 0.26, "wavenumbers_cm-1": "635i 58 112 164 189 260 298 387 456 488 559 581 591 649 670 725 790 851 920 991 1052 1086 1103 1164 1183 1251 1378 1389 1523 2095 2109 2891 2901 2906 2951 2957", "structure_Å": "C1 0.00 0.00 1.81; H2 -0.91 0.03 2.44; H3 0.67 -0.75 2.27; C4 0.70 1.41 1.83; H5 1.69 1.27 2.30; C6 -0.07 2.44 2.69; H7 0.41 3.43 2.61; H8 -0.02 2.14 3.76; Si9 -1.92 2.70 2.36; H10 -2.74 1.93 3.36; H11 -2.46 1.40 1.22; H12 -2.35 4.13 2.47; Si(s) -0.50 -0.81 0.09; Si(s) 1.20 2.19 0.09; Si(s) -2.54 2.39 -0.07"}}, "notes": ["SiH3CH2CHCH2* is taken as it lands from the gas, with no full bond from its Si to the slab. A form with one may be much lower, and may be the one in which it lands on another face."], "run_times": ["a search for a fragment's poses with the learned potential PET-MAD (120 atoms): 1,538 s on 16 vCPUs (AMD EPYC).", "a search for a step's saddles with the learned potential PET-MAD (120 atoms): 2,351 s on 16 vCPUs (AMD EPYC).", "rev-vdW-DF2 search for a saddle and its ends in our DFT code, with the learned potential PET-MAD choosing the steps (120 atoms): 768 s on 16 vCPUs (AMD EPYC).", "rev-vdW-DF2 relaxation of a slab in our DFT code (108 atoms): 33 s on 16 vCPUs (AMD EPYC).", "rev-vdW-DF2 single point on a slab in our DFT code, with a search for lower electronic states, 3 runs (108 to 120 atoms): 26 to 418 s each on 16 vCPUs (AMD EPYC).", "r²SCAN+rVV10 single point on a slab in our DFT code, with a search for lower electronic states, 2 runs (108 to 120 atoms): 154 to 321 s each on 16 vCPUs (AMD EPYC).", "optB88-vdW single point on a slab in our DFT code, with a search for lower electronic states, 2 runs (108 to 120 atoms): 47 to 115 s each on 16 vCPUs (AMD EPYC).", "RPBE single point on a slab in our DFT code, with a search for lower electronic states, 2 runs (108 to 120 atoms): 34 to 44 s each on 16 vCPUs (AMD EPYC).", "searches for saddles and their ends with a learned potential, and not DFT (120 atoms): 18 s on one shared H100.", "rev-vdW-DF2 force constants of an adsorbate by finite differences in our DFT code, 2 runs (120 atoms): 487 to 854 s each on 16 vCPUs (AMD EPYC)."]}